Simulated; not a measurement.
{"formula": "BaZrS3", "space_group": "Pnma", "property": "the electronic and static permittivities, Born charges and optical vibrations at Γ", "method": {"name": "the dielectric response, starting from the crystal as relaxed in PBEsol", "program": "our DFT code", "run_in": "PBEsol", "as_run": ["Our DFT code calculated the response to a field and the vibrations at Γ by perturbation theory in PBEsol, for the relaxed crystal. The k-mesh may be coarse for the vibrations. It wasn't refined further, since a small error in their forces would change the static permittivity by under 4%."], "by_quantity": ["birefringence: PBEsol, of the electrons alone, at long wavelengths; in size", "refractive index: PBEsol, of the electrons alone, at long wavelengths"], "in_general": "Perturbation theory gives the electronic permittivity and, except in most magnets, the Born charges. Where it can't take the ground state's functional, another stands in. Harmonic vibrations give the ions' part. Against measurements, r²SCAN's electronic permittivity was typically 5% off (HSE06's 2%), at worst 31% high or 66% low, and the top frequency 3%. Across 120 crystals, r²SCAN's static permittivity was typically 4% off below 20, and 21% above. Our DFT code gives the electrons' response and force constants. A repeat uses VASP. Our own scripts take slopes where runs give only forces or Berry phases, impose symmetry and sum rules, find the modes, and apply Gonze and Lee's formulas.", "caveats": ["In our tests r²SCAN's ε∞ was 7% above measurement in GaAs, but 29% in Cu₂O, whose band edge has d states."]}, "caution": "Some of these results are doubtful; see the notes after them.", "structure": {"cell": {"a": 7.072, "b": 9.911, "c": 6.923}, "sites": [["Ba", "4c", 0.0542, 0.25, 0.4877], ["Zr", "4a", 0, 0, 0], ["S", "4c", 0.4943, 0.25, 0.5654], ["S", "8d", 0.2081, 0.5343, 0.7076]], "relaxed_in": "PBEsol", "starting_structure": "a calculated one from the Materials Project"}, "values": {"electronic_permittivity": 10.16, "static_permittivity": 67.5, "refractive_index": 3.188, "birefringence": 0.044, "lowest_optical_vibration_at_Γ_in_cm⁻¹": 49, "highest_vibration_at_Γ_without_the_longitudinal_shift_in_cm⁻¹": 419, "highest_vibration_at_Γ_with_the_longitudinal_shift_in_cm⁻¹": 419}, "notes_on_the_results": {"notes": ["Our DFT code calculated the response to a field and the vibrations at Γ by perturbation theory in PBEsol, for the relaxed crystal. The k-mesh may be coarse for the vibrations. It wasn't refined further, since a small error in their forces would change the static permittivity by under 4%.", "Electronic permittivity ε∞, with the ions held: 10.19 along a, 10.29 along b and 10.01 along c, with a mean of 10.16. Well below the gap and above the vibrations, the mean gives a refractive index of 3.188, and the birefringence is 0.044. In PBEsol, whose gaps are usually too narrow, the least direct gap is only 0.92 eV, so the index and the figures that follow from it may be too large. In our tests r²SCAN's ε∞ was 7% above measurement in GaAs, but 29% in Cu₂O, whose band edge has d states.", "Born charges in e, as means over directions: Ba +2.69 (principal values +2.47, +2.70 and +2.91), Zr +7.87, S1 −3.54 (principal values −6.36, −2.29 and −1.96), S2 −3.51 (principal values −6.23, −2.20 and −2.10).", "Static permittivity, with the ions free and the cell held: 60.1 along a, 72.3 along b and 70.1 along c, with a mean of 67.5. Of the 57.3 that the ions add to the mean, 9.14 comes from the vibration at 112 cm⁻¹ (kinetic energy 71% S and 24% Ba), 8.70 from that at 68 cm⁻¹ (66% Zr and 28% Ba) and 8.50 from that at 116 cm⁻¹ (74% S, 13% Zr and 13% Ba). The lowest vibration that adds 0.1 or more is at 49 cm⁻¹ (82% Zr and 10% Ba), and adds 7.52. The polar vibrations' mean frequency, weighted by what each adds and taken over inverse squares, is 83 cm⁻¹.", "Optical vibrations at Γ, without the longitudinal shift, run from 49 to 419 cm⁻¹, and number 57. The lowest one's kinetic energy is 82% Zr and 10% Ba, and the highest one's 100% S. With the field that a long polar wave brings, the polar vibrations reach 392 cm⁻¹ at most, so the highest frequency is still the 419 of one that isn't polar."], "on_the_method": {"caveats": ["In PBEsol, whose gaps are usually too narrow, the least direct gap is only 0.92 eV, so the index and the figures that follow from it may be too large."]}}, "run_times": {"this_calculation": ["Our DFT code, PBEsol DFPT Γ-point phonons, permittivity and Born charges with their ground state (20 atoms, 72 k-points, 245-point k-mesh for the density and further k-points of its own for the field's response): 2.9 min on 16 vCPUs (AMD EPYC)."]}}